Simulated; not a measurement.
{"formula": "La6Ir3Au", "space_group": "P2_1/m", "property": "relaxed structure and formation energy", "method": {"name": "r²SCAN", "program": "our DFT code", "known_error": "On alloys and other crystals with few anions or none in our tests, it missed measured formation enthalpies by 0.05 eV per atom and volumes by 1.5% on average. Its competing phases and elements may have used any of our builds. Put on one zero, their energies agreed within 0.13 meV per atom in nine of ten, but about one magnetic run in fifty ended in another state."}, "notes": ["A learned potential took the relaxation's first steps, and DFT finished it. No distortion of lower symmetry was looked for, except any that an order of spins or orbitals brings, so the crystal may be unstable against one.", "The values with spin–orbit coupling rest on a further run, with no atom moved. All the others leave it out. In our tests on six compounds, our DFT code and VASP differed by 0.01 eV per atom on average in the coupling's effect on the formation energy.", "The hull is built from a list of measured and predicted phases of these elements, in the same method. Most of those were relaxed by a learned potential and then loosely by DFT, which in a few left the potential's cell as it was.", "In our tests the cohesive energies of 22 transition metals missed by 0.4 eV per atom on average, and a compound carries its elements' errors in proportion.", "The states at the Fermi level are averaged over about 0.1 eV.", "A label such as La1 counts that element's sites, in the structure's order.", "The formation energy is relative to double hcp La, fcc Ir and fcc Au.", "Our list of phases has no other structure of this formula, so none was compared."], "structure": {"cell": {"a": 12.143, "b": 4.26, "c": 12.304, "beta": 109.8}, "sites": [["La", "2e", 0.0474, 0.25, 0.3787], ["La", "2e", 0.2371, 0.25, 0.7831], ["La", "2e", 0.4068, 0.25, 0.5685], ["La", "2e", 0.4455, 0.25, 0.1043], ["La", "2e", 0.7369, 0.25, 0.7331], ["La", "2e", 0.9044, 0.25, 0.0513], ["Ir", "2e", 0.4221, 0.25, 0.3393], ["Ir", "2e", 0.6692, 0.25, 0.051], ["Ir", "2e", 0.9964, 0.25, 0.7941], ["Au", "2e", 0.8034, 0.25, 0.4349]], "relaxed_in": "r²SCAN", "before_relaxation": {"source": "a calculated one from the Alexandria database", "space_group": "P2_1/m", "cell": {"a": 12.197, "b": 4.262, "c": 12.338, "beta": 109.87}, "sites": [["La", "2e", 0.0447, 0.25, 0.3785], ["La", "2e", 0.2383, 0.25, 0.783], ["La", "2e", 0.4072, 0.25, 0.5682], ["La", "2e", 0.4456, 0.25, 0.1063], ["La", "2e", 0.7396, 0.25, 0.7291], ["La", "2e", 0.9015, 0.25, 0.0491], ["Ir", "2e", 0.4219, 0.25, 0.3399], ["Ir", "2e", 0.6679, 0.25, 0.0521], ["Ir", "2e", 0.9983, 0.25, 0.7935], ["Au", "2e", 0.8019, 0.25, 0.4356]]}}, "values": {"formation_energy_eV_per_atom": -0.777, "energy_above_hull_meV_per_atom": 2, "cohesive_energy_eV_per_atom": 5.61, "band_gap_eV": 0.0, "states_at_fermi_level_per_eV_per_atom": 0.61, "unenhanced_sommerfeld_coefficient_mJ_per_K2_per_mol_of_atoms": 1.43, "density_g_per_cm3": 8.91, "volume_Å3_per_atom": 29.94, "magnetic_order": "none", "formation_energy_with_spin_orbit_eV_per_atom": -0.754, "band_gap_with_spin_orbit_eV": 0.0, "states_at_fermi_level_with_spin_orbit_per_eV_per_atom": 0.6, "dimensions_of_bonding": 3, "is_polar": false, "nearest_neighbours_Å": {"La–Ir": 2.81, "La–Au": 3.2}, "neighbours": {"La1": "2 Ir at 2.93 Å, 3 Au (2 at 3.20 and 1 at 3.26 Å) and 5 La (1 at 3.81 and 4 at 3.97 Å)", "La2": "3 Ir (2 at 2.90 and 1 at 2.97 Å), 2 Au at 3.33 Å and 6 La at 3.74 to 3.97 Å", "La3": "3 Ir (1 at 2.89 and 2 at 2.92 Å), 2 Au at 3.31 Å and 4 La (1 at 3.83, 1 at 3.86 and 2 at 3.88 Å)", "La4": "4 Ir (2 at 2.89 and 2 at 3.00 Å) and 3 La at 3.90 Å", "La5": "3 Ir (2 at 2.81 and 1 at 2.98 Å), 8 La at 3.75 to 4.12 Å and 1 Au at 4.01 Å", "La6": "3 Ir (2 at 2.84 and 1 at 2.85 Å) and 6 La at 3.68 to 3.81 Å [1 more Ir at 3.70 Å]", "Ir1, Ir2 and Ir3": "6 La at 2.81 to 3.00 Å [octahedron, angles 80 to 110°]", "Au": "8 La (7 at 3.20 to 3.33 and 1 at 4.01 Å)"}, "lowest_mixture_of_other_formulas": [{"formula": "La4Ir2Au", "space_group": "Pnma", "share_of_atoms": 0.7, "formation_energy_eV_per_atom": -0.819, "structure_is_by_analogy": true}, {"formula": "La2Ir", "space_group": "Pnma", "share_of_atoms": 0.3, "formation_energy_eV_per_atom": -0.685, "structure_is_from": "Alexandria"}], "energy_above_that_mixture_meV_per_atom": 2}, "notes_on_the_results": {"notes": ["No lower state came from starting with parallel spins."]}, "run_times": {"relaxation_and_ground_state": ["The learned potential PET-MAD, first guess at the structure, which DFT may not use (20 atoms): 12 s on 4 vCPUs (Intel Xeon).", "Our DFT code, r²SCAN single point (20 atoms, 18 k-points, spin-polarised): 55 s on 4 vCPUs (AMD EPYC).", "Our DFT code, r²SCAN single point, 4 runs (20 atoms): from 14 s (56 k-points, light settings) to 33 s (144 k-points) on 16 vCPUs (AMD EPYC), summing to 95 s.", "Our DFT code, r²SCAN relaxation (20 atoms, 72 k-points, 6 steps): 36 s on 16 vCPUs (AMD EPYC).", "Our DFT code, r²SCAN single point with band energies (20 atoms, 84 k-points, bands at 148 k-points): 72 s on 16 vCPUs (AMD EPYC).", "Our DFT code, r²SCAN single point with density of states (20 atoms, 36 k-points, 288-point k-mesh for the density of states): 39 s on 16 vCPUs (AMD EPYC).", "Our DFT code, r²SCAN+SOC single point with density of states (20 atoms, 36 k-points, 288-point k-mesh for the density of states): 2.4 min on 16 vCPUs (AMD EPYC).", "Together these used 1.8 vCPU-hours."]}}